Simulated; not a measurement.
{"formula": "Ba6PtAs2N", "space_group": "P2_1/c", "property": "orbital make-up of the electronic states", "method": {"name": "r²SCAN+rVV10, with Löwdin's projections of the states", "program": "our DFT code", "known_error": "In our tests on 61 crystals, our DFT code and VASP agreed within 0.05 eV on a centre and 1 point on a share nine times in ten, but another choice of orbitals often changes a share by 10 to 60% of itself, and typically moves a centre by 0.1 eV, or by 0.3 for an early metal's d and 0.7 for a metal's p."}, "notes": ["Our DFT code projects the states on free atoms' orbitals, made orthogonal by Löwdin's method, and our own script averages over energy, so counts and shares are approximate.", "A shell's centre is the mean energy of the middle 80% of its filled states, over all its element's atoms, and its marks are the means around their 10% and 90% points. Its count includes its share of the bonds, so a formally empty shell has one too.", "What a shell has below the lowest energy that is counted, as in the 2s bands of N, O and F, is left out, so its count can be short.", "Energies are from the Fermi level, and states are counted down to −12 eV, or −17 for Ba 5p and As 4s. A shell may have gaps between its marks, so its centre is a mean and needn't be a level. Weight in a distant band can pull a mark far out, and the centre too.", "Densities of states are of both spins, and are converged to about 5%, except beside narrow peaks and in dips. Those at the Fermi level are averaged over about 0.1 eV, so beside a steep edge they take in its tail.", "The rest of the states lies in shells that aren't named, such as most elements' outer s, or in no orbital, as between the atoms. Most metals' empty p shells aren't projected on, so their neighbours' counts and shares take in part of that weight.", "The empty d shell of Ba is projected on for the shares, and not for the counts.", "The d shell of Ba is wide enough to take in part of the neighbours' states, so its weight at the Fermi level can be too high.", "These states are calculated without spin–orbit coupling, which would split Ba 5p and Pt 5d."], "caution": "The crystal's structure or ground state is in some doubt; see the notes after the results.", "structure": {"cell": {"a": 7.549, "b": 8.34, "c": 13.184, "beta": 124.51}, "sites": [["Ba", "4e", 0.1418, 0.1757, 0.4406], ["Ba", "4e", 0.2727, 0.7045, 0.4403], ["Ba", "4e", 0.3894, 0.0463, 0.267], ["Pt", "2a", 0, 0, 0], ["As", "4e", 0.2119, 0.0881, 0.75], ["N", "2d", 0.5, 0, 0.5]], "relaxed_in": "r²SCAN+rVV10", "starting_structure": "a calculated one from the Alexandria database"}, "values": {"filled_shells": {"Ba 5p": {"electrons_per_atom": 6.0, "centre_eV": -14.15, "lower_mark_eV": -14.7, "upper_mark_eV": -13.5}, "Pt 5d": {"electrons_per_atom": 9.5, "centre_eV": -3.14, "lower_mark_eV": -3.3, "upper_mark_eV": -2.7}, "As 4s": {"electrons_per_atom": 1.8, "centre_eV": -10.02, "lower_mark_eV": -10.9, "upper_mark_eV": -9.9}, "As 4p": {"electrons_per_atom": 4.8, "centre_eV": -2.05, "lower_mark_eV": -2.7, "upper_mark_eV": -1.6}, "N 2p": {"electrons_per_atom": 4.7, "centre_eV": -1.86, "lower_mark_eV": -2.7, "upper_mark_eV": -1.5}}, "states_at_the_fermi_level_per_eV_per_atom": 0.089, "mean_states_per_eV_per_atom_in_ranges_from_the_fermi_level": {"−1.5 to 0 eV": 0.098, "−0.3 to 0 eV": 0.28, "0 to 0.3 eV": 0.28, "0 to 1.5 eV": 0.88}, "shares_at_the_fermi_level_percent": {"Ba 5d": 62, "As 4p": 6, "N 2p": 4, "As 4s": 1, "Pt 5d": 1, "the rest": 26}, "states_at_the_fermi_level_per_eV_per_atom_of_its_element": {"Ba 5d": 0.092, "Pt 5d": 0.008, "As 4s": 0.005, "As 4p": 0.028, "N 2p": 0.038}}, "ground_state": {"method": "r²SCAN+rVV10", "program": "our DFT code", "energy_above_hull_meV_per_atom": 63, "magnetic_order": "ferromagnetic", "kind_of_order_is_decided_in_this_method": false}, "notes_on_the_results": {"notes": ["Within 1.5 eV of the Fermi level the density of states, per eV and atom and averaged over about 0.1 eV, is highest (1.14) at +0.65 eV. Unaveraged, it is under 0.002, as in a gap or a very light band, from about −1.32 to −0.42 eV.", "The remaining notes are on the crystal's structure and ground state.", "The magnetic order is undecided, since a rougher run with opposed spins, which are slight within the atomic spheres, ended near or below parallel spins and wasn't followed up. DFT often gives a metal weak moments that the real one lacks, so this one's may not be real.", "The ground state's bands, in r²SCAN+rVV10, touch or overlap only slightly, and that functional can close a real gap."]}, "run_times": {"this_property": ["Our DFT code, r²SCAN+rVV10 single point with density of states, 2 runs (20 atoms, 100 k-points, 432-point k-mesh for the density of states, spin-polarised): 6.2 to 6.3 min each on 16 vCPUs (Intel Xeon).", "Of these, the runs added for the analysis of the shells (methods run: r²SCAN+rVV10) used 1.7 vCPU-hours.", "Of these, the runs added for the analysis of the Fermi level (methods run: r²SCAN+rVV10) used 1.7 vCPU-hours.", "A calculation may also rest on runs that weren't added for it."]}}